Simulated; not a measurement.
{"property": "capture of carriers at a defect's level", "host": "monoclinic HfO₂", "formula": "HfO2", "space_group": "P2_1/c", "defect": "a vacancy of Hf next to an interstitial Li", "symbol": "v_Hf–Li_i", "level": "(0/-1)", "series": ["Capture at the levels of v_Hf–Li_i in monoclinic HfO₂", "Capture at the (0/-1) level of v_Hf in monoclinic HfO₂, alone and with a neighbouring defect", "Capture at the (0/-1) level of Li_i in monoclinic HfO₂, alone and with a neighbouring defect"], "method": "Every value is calculated by DFT, and not measured, in our plane-wave PAW DFT code. Each is under its method's name: the screened hybrid HSE06; DD-r²SCAN, which is r²SCAN with a share of 1/ε∞ = 0.22 of unscreened exact exchange; the middle-range hybrid HISS; or plain r²SCAN, whose gap is too narrow. The cell has 144 sites, on r²SCAN's lattice, with one mean-value k-point and smooth cutoffs centred on 510 eV (HSE06 and HISS) and 540 eV (DD-r²SCAN and r²SCAN). Each charge's start came from a search of many sites, shapes and spins in r²SCAN and HSE06, on an earlier build. HSE06 relaxed those starts. To find two states that a downhill path joins, one charge's structure is then given the other charge and relaxed. Each method relaxed both states at those spins, and followed each along the line through the minima, with closed shells kept unpolarised. Lower electronic states were searched for at both minima's structures, and not at the other points. The points take a looser SCF tolerance than the default, which moved a test's energy by under 0.2 meV. Where the carrier leaves its orbital on the defect, the difference of the two curves is extended as a straight line. Levels have Kumagai and Oba's correction (Phys. Rev. B 89, 195205), and count from that method's own band edges. The ions beyond the cell are added, as a second vibration that a point charge displaces, to the relaxation energies, Huang–Rhys factors, light, barriers and cross-sections. Cross-sections follow Alkauskas, Yan and Van de Walle (Phys. Rev. B 90, 075202), on each method's anharmonic curves. All take HSE06's electron–phonon coupling with the bands within 26 meV of the edge, uncorrected for the cell's charge, and a point charge's Sommerfeld factor at HSE06's harmonic mean mass. That analysis is by our own code. There is no spin–orbit coupling, dispersion term, vibrational entropy or narrowing of the gap by vibrations.", "lab_check": {"result": "This kind missed most of the marks that were set before it was compared with measurements. Only its levels passed. The figures are HSE06's, mostly for Si, Ge and GaN, and no gate oxide or silicon nitride was checked.", "levels": "Passed in HSE06 and DD-r²SCAN, and missed in the other two. 55 of 57 were found, and missed by 0.13 eV on average (10% of the gap), and by up to 0.67. DD-r²SCAN's missed by 0.13, HISS's by 0.18 and r²SCAN's by 0.28. Differences within a host missed by 0.14 eV, which is 90% of their mean size, though those over 0.2 eV had the right sign in 93% of pairs. The only three in oxides (Ga₂O₃ and ZnO) were all about 0.4 eV too shallow (34 to 71% of their depth). HSE06's gaps of GaN and AlN are 8% too narrow, and the other hybrids' 5 to 16% too wide. Oxides' gaps may be further off.", "relaxation_energies": "Missed. 20 were too large by 0.17 eV on average (53% of the measured mean), as an offset and not a factor, and the other hybrids' were larger still. In GaN about 0.07 eV of that comes from how the measured ones are defined. Changes within a host were good to 28%, and those over 0.1 eV had the right sign in 96% of pairs. Ten phonon energies were 37% too low, largely as they leave out the ions beyond the cell.", "light": "Missed. All 16 energies were too low, by 0.45 eV on average (17%; DD-r²SCAN's missed by 12% and HISS's by 11%) and by up to 1.3 in ZnO, though changes over 0.2 eV within a host all had the right sign. Ten widths in GaN were within 11% on average, but their order was unreliable.", "cross_sections": "Missed badly. 30 of 44 got a value. The 16 that release under three times their relaxation energy were off by a median factor of 10, and by up to 10⁵. The other 14 were off by a median factor of about 6,000, and by up to 10¹⁰ or more, nearly all too low, as were all 7 at attractive centres.", "barriers": "Missed. The cross-sections' own had a value for only 11, which missed by 0.02 eV on average, or as much as their size. Of the 16 classical barriers on the curves, 8 were under 0.1 eV, and the rest were 0.12 to 2.3 eV. So a high barrier or a small cross-section here doesn't show that the real capture is slow."}, "known_error": "A random sample, of 69 levels of 25 defects, was repeated in HSE06 in a cell about twice as large, at one k-point. In gaps over 2 eV the levels moved by 0.3% of the gap on average, the relaxation energies by 1.5% of their mean and the barriers by 5% of theirs. In narrower gaps those were 1.3%, 7% and 27%, the last mostly in a few cases. Cross-sections typically moved under twofold, but at worst by over 10⁵ (in Ge). By the later, fuller set of those repeats, about one in nine distances between the minima, and one in seven Huang–Rhys factors, moved by 10% or more. Searching 26 crossings in all coordinates changed their barriers by about 20% of their mean, and lowered 5 by over 0.1 eV. In a small cell, VASP's HSE06 repeated 172 sums of the two relaxation energies to 0.3% of their mean in the wider gaps, and to 0.5% in the narrower. In one more it ended in another electronic state, and was 55% higher. A barrier that rests on an extended curve is rough. Searching 61 defects again, with three times the random moves, found a lower state at 7 of their 183 stable charges (4%).", "definitions": "Q is the mass-weighted distance along the straight line from the higher charge's minimum (x = 0) to the lower's (x = 1). A charge's relaxation energy is its energy at the other's structure above its own minimum. Its phonon energy is from the cell's curvature along Q about that minimum, and its Huang–Rhys factor counts the phonons in its relaxation. A barrier on the curves is the least classical energy at which the two states meet, with the carrier at its band's edge. Tunnelling or a crossing off the line can make a real activation energy far lower, and a repulsive centre's field adds to it. Marcus's is (released − λ)²/4λ, for the mean relaxation energy λ, where the two are within twofold. A capture is inverted if it releases more than the final charge's relaxation energy. Light's energies are vertical ones, between the level and that band's edge. They're given where they lie in the gap and both charges keep the carrier on the defect, and don't show that it glows. A width is at half height, for a Gaussian. It takes one vibration along the line for all those in the cell, and so is narrower than they would give wherever soft and stiff ones both take part. A cross-section is for direct capture by many phonons alone, into one final structure, and is the coefficient over √(3kT/m), with the density-of-states mass. It leaves out capture through excited or hydrogen-like states, other vibrations, Auger capture and light, so a real one can be far larger. The carrier is taken to be in its band, though many oxides trap holes by themselves. A host's atom between the sites, with an empty site beside it, has sometimes just swung aside by about 1 Å, with its bonds whole. A small v is a vacancy.", "notes_with_values_in_HSE06_unless_they_name_another_method": ["In this host HSE06 traps a hole with no defect, about 0.11 eV from its band's edge. So a defect binds one only by as much as its level is deeper than that.", "Some of these results are doubtful; see the notes after them."], "band_gap_eV": {"HSE06": 5.72, "DD-r²SCAN": 6.58, "HISS": 6.58, "r²SCAN": 4.59}, "level_above_valence_band_eV": {"HSE06": 1.49, "DD-r²SCAN": 1.89, "HISS": 1.97, "r²SCAN": 0.74}, "distance_between_the_minima_u½Å": {"HSE06": 3.61, "DD-r²SCAN": 3.62, "HISS": 3.62, "r²SCAN": 3.31}, "longest_move_of_an_atom_Å": {"HSE06": 0.27, "DD-r²SCAN": 0.27, "HISS": 0.28, "r²SCAN": 0.26}, "part_of_each_relaxation_energy_from_ions_beyond_the_cell_eV": 0.28, "states": [{"charge": 0, "net_spin_μB": 1, "structure_in_HSE06": "One O lies between the sites, with 1 O at 1.30 Å and 1 Hf at 2.35 Å. One Li lies 0.62 Å from a 7-fold site of Hf, with 3 O at 1.88 to 1.99 Å. A 3-fold site of O is empty, 1.01 Å from the O and 2.52 Å from the Li. Those two atoms are 2.45 Å apart.", "relaxation_is_a_rough_one_from_an_extended_curve_in": "HSE06 and r²SCAN", "relaxation_energy_eV": {"HSE06": 1.45, "DD-r²SCAN": 1.48, "HISS": 1.68, "r²SCAN": 1.08}, "phonon_energy_meV": {"HSE06": 29, "DD-r²SCAN": 30, "HISS": 31, "r²SCAN": 27}, "Huang_Rhys_factor": {"HSE06": 43.0, "DD-r²SCAN": 43.0, "HISS": 48.0, "r²SCAN": 33.0}}, {"charge": -1, "net_spin_μB": 0, "structure_in_HSE06": "One Li lies 0.38 Å from a 7-fold site of Hf, with 5 O at 1.92 to 2.30 Å. Of the host's other atoms, these have drawn together: O–O from 2.79 to 1.45 Å. Of the host's other atoms, these have drawn apart: Hf–O from 2.14 to 2.99 Å.", "relaxation_energy_eV": {"HSE06": 1.61, "DD-r²SCAN": 1.67, "HISS": 1.75, "r²SCAN": 1.37}, "phonon_energy_meV": {"HSE06": 30, "DD-r²SCAN": 30, "HISS": 31, "r²SCAN": 29}, "Huang_Rhys_factor": {"HSE06": 48.0, "DD-r²SCAN": 49.0, "HISS": 51.0, "r²SCAN": 41.0}}], "electron_capture": {"reaction": "v_Hf–Li_i(0) + e⁻ → v_Hf–Li_i(-1)", "centre": "neutral", "energy_released_eV": {"HSE06": 4.23, "DD-r²SCAN": 4.69, "HISS": 4.6, "r²SCAN": 3.85}, "Marcus's_barrier_eV": {"HSE06": 1.19, "DD-r²SCAN": 1.54, "HISS": 1.22, "r²SCAN": 1.41}, "emitted_light_eV": {"HSE06": 2.62, "DD-r²SCAN": 3.02, "HISS": 2.86, "r²SCAN": 2.48}, "its_width_at_0_K_eV": {"HSE06": 0.58, "DD-r²SCAN": 0.59, "HISS": 0.61, "r²SCAN": 0.56}, "absorbed_light_that_frees_the_carrier_eV": {"DD-r²SCAN": 6.16, "HISS": 6.28}, "direct_multiphonon_cross_section_at_300_K_cm²": {"HSE06": "under 1e-24", "DD-r²SCAN": "under 1e-24", "HISS": "under 1e-24", "r²SCAN": "under 1e-24"}, "in_HSE06": {"coupling_eV_per_u½Å": 0.0047, "coupling_taken_at": "v_Hf–Li_i(0)", "Sommerfeld_factor_at_300_K": 1.0}}, "hole_capture": {"reaction": "v_Hf–Li_i(-1) + h⁺ → v_Hf–Li_i(0)", "centre": "attractive", "energy_released_eV": {"HSE06": 1.49, "DD-r²SCAN": 1.89, "HISS": 1.97, "r²SCAN": 0.74}, "barrier_rests_on_an_extended_curve_in": "HSE06, DD-r²SCAN, HISS and r²SCAN", "barrier_on_the_curves_eV": {"HSE06": 0.0, "DD-r²SCAN": 0.05, "HISS": 0.02, "r²SCAN": 0.03}, "Marcus's_barrier_eV": {"HSE06": 0.0, "DD-r²SCAN": 0.02, "HISS": 0.01, "r²SCAN": 0.05}, "emitted_light_eV": {"DD-r²SCAN": 0.42, "HISS": 0.3}, "absorbed_light_that_frees_the_carrier_eV": {"HSE06": 3.1, "DD-r²SCAN": 3.56, "HISS": 3.72, "r²SCAN": 2.11}, "doubts_on_the_cross_section": "A value over 1.4e-14 cm² passes what s-wave scattering allows at 300 K, so it only shows that the capture is very fast.", "direct_multiphonon_cross_section_at_300_K_cm²": {"HSE06": 1.2e-12, "DD-r²SCAN": 4.1e-13, "HISS": 8.1e-13, "r²SCAN": 3.7e-13}, "its_range_among_the_hybrids_in_decades": 0.5, "in_HSE06": {"coupling_eV_per_u½Å": 0.043, "coupling_taken_at": "v_Hf–Li_i(0)", "Sommerfeld_factor_at_300_K": 15.0, "coefficient_at_300_K_cm³_per_s": 8.1e-06, "cross_section_cm²": {"150 K": 2.8e-12, "450 K": 7.1e-13}, "its_activation_energy_near_300_K_eV": -0.03}}, "agreement_between_methods": {"the_level_lies": {"in the gap's lower half": "HSE06, DD-r²SCAN, HISS and r²SCAN"}, "the_lower_barrier_on_the_curves_is": {"the hole's": "HSE06, DD-r²SCAN, HISS and r²SCAN"}, "the_electron's_capture_is": {"inverted": "HSE06, DD-r²SCAN, HISS and r²SCAN"}, "the_hole's_capture_is": {"inverted": "HSE06, DD-r²SCAN and HISS", "not inverted": "r²SCAN"}, "range_of_λ_among_the_hybrids_as_percent_of_its_mean": 11}, "atoms_in_HSE06": {"orbital_that_takes_the_carrier": "By Löwdin's projections at x = 0.5 and one k-point, which can make like atoms differ, it has 42% on O1 (mostly p) and 36% on O2 (mostly p), and 2% on the half of the atoms that is furthest from the defect.", "bonds_and_near_distances_that_change_most_Å_from_0_to_-1": ["O1–Li1 2.453 → 2.094", "O5–Li1 1.991 → 2.207", "Hf1–O1 2.353 → 2.155", "O2–Li1 2.482 → 2.298", "Hf2–O1 3.156 → 2.993", "O2–O1 1.305 → 1.453"], "columns": "atom | place at x = 0, in Å from the defect's middle | move to x = 1, in Å | moments at x = 0 and 1, in μB | Bader charges likewise", "nearest_atoms": ["O1 | 0.29 0.76 0.44 | 0.10 -0.14 -0.20 | 0.47 0.00 | -0.39 -0.74", "Li1 | -0.72 -1.45 0.12 | 0.07 0.26 -0.04 | 0.01 0.00 | 0.91 0.91", "O2 | 0.27 0.24 1.64 | 0.02 -0.02 -0.01 | 0.40 0.00 | -0.47 -0.78", "O3 | -1.46 -2.39 -1.33 | 0.01 0.02 0.00 | 0.00 0.00 | -1.41 -1.40", "O4 | 1.06 -1.94 0.50 | -0.03 -0.08 0.00 | 0.01 0.00 | -1.36 -1.34", "O5 | -1.90 -2.44 1.39 | -0.01 0.00 0.01 | 0.00 0.00 | -1.41 -1.39", "Hf1 | 2.29 1.81 -0.23 | -0.12 -0.05 0.05 | 0.01 0.00 | 2.75 2.76", "Hf2 | -0.41 1.38 -2.58 | -0.01 -0.01 0.03 | 0.00 0.00 | 2.74 2.74", "O6 | 1.35 2.31 -2.03 | -0.02 0.00 0.00 | 0.00 0.00 | -1.38 -1.38", "O7 | -1.81 0.30 -1.55 | -0.06 0.01 -0.03 | 0.01 0.00 | -1.38 -1.38", "O8 | 1.00 3.26 0.44 | 0.00 0.07 0.00 | 0.04 0.00 | -1.34 -1.36", "O9 | 2.88 0.29 1.12 | 0.03 -0.01 0.02 | 0.00 0.00 | -1.40 -1.40", "O10 | 0.83 -0.16 -3.12 | 0.00 -0.01 0.00 | 0.00 0.00 | -1.37 -1.37", "O11 | -2.39 0.38 1.30 | -0.01 -0.01 -0.04 | 0.00 0.00 | -1.38 -1.38", "O12 | 0.50 2.44 3.05 | 0.01 0.06 0.03 | 0.02 0.00 | -1.35 -1.36"]}, "curves_in_HSE06": {"columns": "x | Q in u½Å | the cell's energy in eV above its own minimum, of v_Hf–Li_i(0) | of v_Hf–Li_i(-1). Brackets mark a point that the curve leaves out, as one charge's electrons are changing their state there or before it, and a dash one that wasn't obtained.", "points": ["-1.37 | -4.96 | 2.591 | 6.901", "-1.01 | -3.63 | 1.398 | 5.078", "-0.66 | -2.39 | 0.603 | 3.561", "-0.33 | -1.19 | 0.148 | 2.318", "0.00 | 0.00 | 0.000 | 1.330", "0.25 | 0.90 | 0.082 | 0.755", "0.50 | 1.80 | 0.316 | 0.338", "0.75 | 2.71 | 0.675 | 0.085", "1.00 | 3.61 | (1.083) | 0.000", "1.32 | 4.77 | (1.444) | 0.142", "1.66 | 5.99 | – | 0.602", "2.00 | 7.23 | – | 1.401", "2.36 | 8.53 | – | 2.594"]}, "host_crystal": {"primitive_cell_Å": ["5.1136 0.0000 -0.0068", "0.0000 5.1816 0.0000", "-0.8647 0.0000 5.2237"], "supercell_matrix": [[-1, 2, -1], [1, 2, 1], [2, -1, -1]], "nearest_image_Å": 12.4, "means_over_directions_in_r²SCAN": {"optical_permittivity": 4.55, "static_permittivity": 17.6, "mean_longitudinal_optical_phonon_meV": 83}, "masses_of_one_band_and_valley_in_HSE06": {"electron": {"density_of_states": 1.6, "harmonic_mean": 1.3}, "hole": {"density_of_states": 3.1, "harmonic_mean": 2.7}}}, "notes_on_the_results": {"notes_with_values_in_HSE06_unless_they_name_another_method": ["v_Hf–Li_i(0) is never the lowest charge (a negative U), by at least 0.02 eV: +1 and -1 are equal at 1.51 eV from the valence band's edge."]}, "run_times": ["HSE06 relaxation and search for lower electronic states in our DFT code, 3 runs (144 atoms): 34 to 39 s each on one H100.", "HSE06 in our DFT code: both charges' relaxations, the points of both curves, and the searches for lower electronic states (144 atoms): 221 s on one H100.", "HSE06 relaxation of the perfect supercell, and band edges in the primitive cell, in our DFT code (144 atoms): 19 s on one H200.", "HSE06 electron–phonon couplings with the band edges in our DFT code (144 atoms): 192 s on one H100.", "DD-r²SCAN in our DFT code: both charges' relaxations, the points of both curves, and the searches for lower electronic states (144 atoms): 287 s on one H100.", "DD-r²SCAN relaxation of the perfect supercell, and band edges in the primitive cell, in our DFT code (144 atoms): 17 s on one H200.", "HISS in our DFT code: both charges' relaxations, the points of both curves, and the searches for lower electronic states (144 atoms): 410 s on one H100.", "HISS relaxation of the perfect supercell, and band edges in the primitive cell, in our DFT code (144 atoms): 49 s on one H200.", "r²SCAN in our DFT code: both charges' relaxations, the points of both curves, and the searches for lower electronic states (144 atoms): 1,039 s on 32 vCPUs (Intel Xeon 6975P-C).", "r²SCAN relaxation of the perfect supercell, and band edges in the primitive cell, in our DFT code (144 atoms): 20 s on 32 vCPUs (AMD EPYC)."]}